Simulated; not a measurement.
{"material": "amorphous SiO₂/largely crystalline HfO₂ with an oxide layer of 50% Ca and 50% Dy", "family": "dipole layers between amorphous silica and largely crystalline hafnia", "design": {"dopant": "Ca", "codopant": "Dy", "share": 50}, "added_cations_1e14_per_cm2": {"Ca": 3.63, "Dy": 3.63}, "method": "Learned potentials made this structure. NEP89 quenched the two films, and PET-MAD relaxed them, and then, with every mass set to 25 u, melted the middle of the stack at 5000 K, held it at 3200 K for 4.5 ps, cooled it to 1400 K in 9 ps and then to 100 K, and relaxed it. r²SCAN in our DFT code at 500 eV (PAW, Γ point, dipole correction) then relaxed it for up to 12 steps, towards 0.12 eV/Å. Atoms tagged 0 stayed where the potentials put them, and those tagged 2 moved as one body. The undoped stacks' and crystalline oxides' values were calculated beforehand in our DFT code, with the same PAW files. A threshold shift is the vacuum step of a blank, which is the same stack with a layer of HfO₂, less this stack's. The learned potential is poor for open 4f shells, so it melted Y in place of Dy, and only the DFT relaxation tells the two apart. There Dy is trivalent, with its 4f electrons held in the core, so their levels are left out of the gap.", "check_against_measurements": "This method missed its check: for six elements, differences between mean shifts were 0.32 V off, where 0.25 was allowed and predicting no change gives 0.44. That supports a large change's direction, and not its size. The other quantities are unchecked. No measured shift was compared for Ca. Measured with Dy alone, in other stacks: about −0.25 V from a 1 nm cap, of which an unknown share reached the interface (Van Elshocht et al., Journal of Vacuum Science and Technology B 27, 209, 2009).", "limits": "There is no silicon channel, gate metal or fixed charge, and the layer was put at the interface by hand. The potentials have no explicit long-range electrostatics. PET-MAD's energies favour large dipoles more than r²SCAN's do, so it probably exaggerates differences between layers. The slab's free faces can set its gap. The melt's height is fixed by an assumed volume for each oxide, which the added thickness mostly repeats.", "note": "This is one small glass. Its step scatters from glass to glass by 0.6 to 1.2 V, depending on the layer, so only the mean of many is a prediction. A state's shares are as our DFT code divides it among the atoms, and another division would give other shares.", "caution": "Some of these results are doubtful; see the notes after them.", "zero_of_the_shifts": "The blank only adds HfO₂ to HfO₂, which should shift nothing, yet its vacuum step lies 0.26 ± 0.05 V from that of the stack with no layer, for an unknown cause. So the zero of these shifts is unsure by about that much, and those from the blank were mostly more negative than the measured ones.", "threshold_shift_of_all_cells_V": {"mean": -0.68, "standard_error": 0.082, "cells": 128, "mean_from_the_stack_with_no_layer": -0.415}, "r2SCAN": {"vacuum_step_hafnia_less_silica_eV": -2.252, "slab_gap_eV": 3.023, "highest_filled_state_shares": {"O": 0.94, "Si": 0.04, "Hf": 0.0, "Ca": 0.02, "Dy": 0.0}, "lowest_empty_state_shares": {"O": 0.39, "Si": 0.0, "Hf": 0.61, "Ca": 0.0, "Dy": 0.0}, "threshold_shift_V": 0.575, "largest_force_left_eV_per_angstrom": 0.07, "dopants": {"Ca": {"effective_coordination_number": 4.59, "oxygen_bond_angstrom": 2.365, "share_of_its_oxygens_on_Si": 0.67, "share_of_its_oxygens_on_Hf": 0.4}, "Dy": {"effective_coordination_number": 5.3, "oxygen_bond_angstrom": 2.257, "share_of_its_oxygens_on_Si": 0.72, "share_of_its_oxygens_on_Hf": 0.33}}, "Si_O_Si_bridges": 40, "oxygens_on_one_Si": 16, "O_O_bonds": 0}, "structure_from_the_learned_potentials": {"cell_angstrom": [10.5, 10.5, 29.0], "elements": "O O O O Si O O Si Si Si O O Si O O O O Si Si O O O O O Si Si O Si O O O O O Si Si Si O Si Si Si Si O O O O O O Si O O O O O O O O O O Si Si Si O O Si O O Si O O O Si O O O Hf O O Hf O O O Hf O O Hf O Hf Hf O O O O Hf Hf Hf O O O Hf Hf O O O O O O O Hf Hf Hf Hf O O Hf Hf O O O O Hf O O Hf Hf O Hf O Hf O O O Hf O O O O O O Hf O O O O O Ca Dy O O Ca O O Dy O Ca O Ca O Dy Dy O O O", "tags": "010010111110011101101110100110101000000001110010011010100001000001101110212112121222212221121112211222222211111112221111121121121212121222221211111111111111111111", "positions_angstrom": [[6.782, 2.084, 7.529], [9.118, 8.579, 10.621], [2.41, 1.189, 8.327], [6.141, 0.869, 5.29], [9.017, 6.012, 13.864], [6.708, 7.78, 6.558], [7.581, 5.167, 14.143], [10.168, 1.002, 11.567], [10.471, 5.479, 9.84], [2.077, 0.234, 14.874], [1.638, 3.799, 12.963], [4.824, 8.987, 5.411], [7.979, 6.825, 6.976], [5.212, 2.25, 12.019], [4.725, 6.242, 9.797], [0.842, 6.649, 10.474], [10.348, 5.186, 8.211], [2.334, 0.432, 9.796], [8.432, 7.331, 9.889], [9.706, 1.882, 7.932], [1.164, 0.783, 10.895], [8.906, 3.47, 15.77], [8.896, 5.828, 10.22], [5.014, 4.557, 7.727], [5.174, 0.892, 11.127], [10.426, 5.354, 6.596], [1.465, 5.712, 6.144], [0.254, 3.869, 12.214], [2.1, 9.368, 9.4], [2.702, 5.34, 8.422], [0.296, 4.061, 10.604], [10.083, 3.88, 6.04], [10.018, 2.383, 12.42], [9.359, 0.531, 8.766], [7.016, 2.098, 5.917], [4.957, 0.007, 6.018], [5.346, 5.989, 5.468], [6.513, 0.741, 8.386], [1.21, 9.049, 8.05], [5.143, 7.518, 6.078], [9.977, 2.309, 6.386], [6.902, 7.418, 10.523], [9.615, 10.386, 12.592], [9.846, 4.97, 12.958], [9.336, 6.486, 6.101], [7.905, 10.429, 8.405], [3.695, 0.562, 10.618], [2.366, 6.455, 7.295], [0.948, 1.643, 6.051], [5.798, 10.33, 12.153], [6.118, 1.132, 9.867], [7.331, 5.355, 7.165], [9.766, 6.45, 15.235], [8.602, 1.874, 5.577], [4.034, 3.805, 10.272], [1.222, 7.476, 7.84], [6.362, 3.542, 5.516], [3.753, 7.246, 6.941], [2.174, 0.802, 6.731], [5.713, 6.427, 11.083], [5.979, 4.816, 6.446], [10.334, 9.829, 8.325], [5.356, 10.391, 7.615], [4.13, 4.898, 9.043], [1.809, 9.721, 6.702], [5.3, 7.138, 12.465], [4.822, 3.818, 11.751], [3.577, 0.885, 5.91], [9.208, 1.028, 10.278], [6.072, 4.857, 11.485], [7.471, 3.821, 15.173], [8.545, 7.534, 8.296], [7.662, 5.532, 21.884], [9.42, 6.727, 20.07], [2.41, 6.651, 22.18], [2.453, 6.751, 20.095], [1.028, 6.784, 17.712], [9.412, 1.4, 22.182], [7.27, 9.68, 18.534], [7.66, 8.058, 21.692], [7.28, 9.659, 14.381], [4.16, 4.068, 23.28], [4.152, 2.811, 21.697], [5.91, 8.024, 23.643], [2.41, 1.403, 22.182], [5.92, 7.205, 19.932], [5.912, 6.65, 22.175], [4.159, 9.317, 23.278], [2.413, 5.217, 23.71], [9.648, 3.889, 19.029], [2.222, 10.11, 16.438], [0.657, 8.058, 21.694], [7.852, 7.926, 19.508], [2.554, 0.295, 18.257], [3.964, 3.045, 19.54], [5.913, 5.216, 23.704], [0.658, 2.809, 21.699], [1.467, 4.131, 16.593], [5.855, 0.696, 18.231], [5.911, 1.4, 22.18], [9.411, 2.773, 23.652], [2.408, 8.025, 23.65], [5.91, 10.464, 23.707], [2.411, 10.466, 23.708], [4.16, 0.286, 21.888], [7.66, 2.808, 21.696], [5.866, 1.975, 19.947], [7.176, 8.911, 16.21], [7.834, 3.109, 19.54], [0.637, 2.724, 19.568], [4.008, 8.028, 19.538], [4.153, 7.025, 17.87], [3.494, 1.024, 14.515], [0.66, 9.313, 23.279], [7.661, 9.313, 23.277], [9.411, 10.463, 23.709], [3.624, 5.33, 15.746], [2.084, 9.132, 19.23], [5.86, 10.458, 16.373], [9.235, 0.282, 18.268], [6.997, 4.701, 18.888], [7.661, 0.283, 21.89], [2.676, 5.382, 17.521], [5.946, 5.874, 17.591], [9.41, 8.022, 23.646], [0.69, 7.661, 19.504], [2.151, 4.018, 19.247], [7.662, 4.066, 23.277], [4.462, 9.899, 18.924], [9.41, 5.216, 23.706], [0.619, 1.175, 18.185], [0.661, 4.065, 23.283], [2.463, 1.562, 20.046], [5.909, 2.776, 23.648], [8.765, 7.372, 13.063], [0.661, 0.282, 21.889], [0.663, 5.53, 21.89], [2.409, 2.775, 23.654], [9.412, 6.649, 22.177], [4.152, 8.06, 21.694], [9.367, 1.525, 20.093], [4.16, 5.534, 21.889], [4.052, 1.765, 17.941], [9.691, 9.102, 19.239], [9.908, 5.041, 16.999], [5.266, 5.906, 14.303], [1.536, 9.428, 14.072], [9.156, 9.837, 16.478], [9.366, 1.413, 14.587], [1.06, 1.502, 14.938], [7.703, 1.717, 18.038], [2.539, 3.365, 14.76], [6.96, 2.45, 14.472], [0.504, 8.312, 11.849], [7.684, 7.142, 17.709], [0.479, 8.314, 15.796], [6.017, 7.322, 15.85], [5.652, 0.766, 14.224], [7.669, 9.02, 12.27], [4.448, 4.565, 18.377], [6.318, 4.502, 16.13], [4.244, 4.227, 13.204]]}, "structure_after_r2SCAN": {"cell_angstrom": [10.5, 10.5, 29.0], "elements": "O O O O Si O O Si Si Si O O Si O O O O Si Si O O O O O Si Si O Si O O O O O Si Si Si O Si Si Si Si O O O O O O Si O O O O O O O O O O Si Si Si O O Si O O Si O O O Si O O O Hf O O Hf O O O Hf O O Hf O Hf Hf O O O O Hf Hf Hf O O O Hf Hf O O O O O O O Hf Hf Hf Hf O O Hf Hf O O O O Hf O O Hf Hf O Hf O Hf O O O Hf O O O O O O Hf O O O O O Ca Dy O O Ca O O Dy O Ca O Ca O Dy Dy O O O", "tags": "010010111110011101101110100110101000000001110010011010100001000001101110212112121222212221121112211222222211111112221111121121121212121222221211111111111111111111", "positions_angstrom": [[6.782, 2.084, 7.529], [9.256, 8.516, 10.578], [2.41, 1.189, 8.327], [6.141, 0.869, 5.29], [9.168, 5.97, 13.775], [6.708, 7.78, 6.558], [7.782, 5.046, 14.015], [10.229, 0.997, 11.542], [10.531, 5.421, 9.83], [2.29, 0.139, 14.741], [1.782, 3.632, 12.844], [4.824, 8.987, 5.411], [7.979, 6.825, 6.976], [5.267, 2.208, 11.997], [4.755, 6.233, 9.79], [0.946, 6.564, 10.441], [10.348, 5.186, 8.211], [2.372, 0.432, 9.786], [8.507, 7.284, 9.879], [9.706, 1.882, 7.932], [1.218, 0.835, 10.867], [9.144, 3.387, 15.644], [8.969, 5.792, 10.232], [5.014, 4.557, 7.727], [5.216, 0.844, 11.12], [10.426, 5.354, 6.596], [1.465, 5.712, 6.144], [0.375, 3.801, 12.157], [2.087, 9.362, 9.418], [2.702, 5.34, 8.422], [0.36, 3.983, 10.547], [10.083, 3.88, 6.04], [10.055, 2.366, 12.408], [9.359, 0.531, 8.766], [7.016, 2.098, 5.917], [4.957, 0.007, 6.018], [5.346, 5.989, 5.468], [6.513, 0.741, 8.386], [1.21, 9.049, 8.05], [5.143, 7.518, 6.078], [9.977, 2.309, 6.386], [6.982, 7.389, 10.523], [9.761, 10.334, 12.55], [10.099, 5.0, 12.893], [9.336, 6.486, 6.101], [7.905, 10.429, 8.405], [3.736, 0.497, 10.618], [2.366, 6.455, 7.295], [0.948, 1.643, 6.051], [5.893, 10.271, 12.104], [6.127, 1.153, 9.857], [7.331, 5.355, 7.165], [9.91, 6.418, 15.148], [8.602, 1.874, 5.577], [4.063, 3.786, 10.254], [1.222, 7.476, 7.84], [6.362, 3.542, 5.516], [3.753, 7.246, 6.941], [2.174, 0.802, 6.731], [5.77, 6.407, 11.054], [5.979, 4.816, 6.446], [10.334, 9.829, 8.325], [5.356, 10.391, 7.615], [4.13, 4.898, 9.043], [1.809, 9.721, 6.702], [5.332, 7.094, 12.435], [4.887, 3.774, 11.702], [3.577, 0.885, 5.91], [9.221, 0.996, 10.292], [6.132, 4.827, 11.443], [7.703, 3.713, 15.049], [8.545, 7.534, 8.296], [8.002, 5.383, 21.693], [9.76, 6.579, 19.887], [2.75, 6.502, 21.99], [2.776, 6.598, 19.904], [1.324, 6.68, 17.534], [9.752, 1.251, 21.991], [7.595, 9.533, 18.368], [8.0, 7.909, 21.501], [7.527, 9.64, 14.281], [4.5, 3.919, 23.09], [4.492, 2.662, 21.507], [6.25, 7.875, 23.453], [2.75, 1.254, 21.991], [6.25, 7.046, 19.742], [6.252, 6.501, 21.985], [4.499, 9.168, 23.088], [2.753, 5.068, 23.52], [9.971, 3.738, 18.871], [2.498, 9.968, 16.281], [0.997, 7.909, 21.504], [8.19, 7.775, 19.319], [2.891, 0.148, 18.09], [4.302, 2.899, 19.355], [6.253, 5.067, 23.514], [0.998, 2.66, 21.509], [1.7, 4.009, 16.512], [6.182, 0.542, 18.076], [6.251, 1.251, 21.99], [9.751, 2.624, 23.462], [2.748, 7.876, 23.459], [6.25, 10.315, 23.516], [2.751, 10.317, 23.518], [4.5, 0.136, 21.698], [8.0, 2.659, 21.506], [6.203, 1.828, 19.778], [7.47, 8.778, 16.047], [8.16, 2.956, 19.351], [0.968, 2.577, 19.367], [4.326, 7.896, 19.366], [4.454, 6.911, 17.707], [3.689, 0.958, 14.404], [1.0, 9.164, 23.088], [8.001, 9.164, 23.087], [9.751, 10.314, 23.518], [3.856, 5.221, 15.634], [2.422, 8.993, 19.072], [6.103, 10.288, 16.247], [9.565, 0.137, 18.098], [7.318, 4.542, 18.725], [8.001, 0.134, 21.7], [2.95, 5.259, 17.4], [6.238, 5.754, 17.462], [9.75, 7.872, 23.456], [1.017, 7.536, 19.325], [2.487, 3.862, 19.107], [8.002, 3.917, 23.086], [4.792, 9.768, 18.788], [9.749, 5.066, 23.516], [0.95, 1.016, 18.016], [1.001, 3.916, 23.093], [2.796, 1.41, 19.863], [6.249, 2.627, 23.458], [8.797, 7.316, 13.013], [1.001, 0.133, 21.698], [1.002, 5.381, 21.7], [2.749, 2.626, 23.463], [9.752, 6.5, 21.986], [4.492, 7.911, 21.504], [9.701, 1.366, 19.91], [4.5, 5.385, 21.699], [4.384, 1.627, 17.758], [10.016, 8.959, 19.065], [10.146, 4.961, 16.877], [5.469, 5.799, 14.197], [1.764, 9.349, 13.907], [9.458, 9.715, 16.312], [9.539, 1.252, 14.542], [1.25, 1.379, 14.85], [8.032, 1.564, 17.848], [2.719, 3.244, 14.641], [7.176, 2.34, 14.373], [0.742, 8.325, 11.677], [8.025, 6.978, 17.546], [0.76, 8.193, 15.63], [6.309, 7.201, 15.73], [5.844, 0.683, 14.162], [7.833, 9.018, 12.188], [4.753, 4.447, 18.236], [6.549, 4.375, 16.012], [4.328, 4.184, 13.155]]}, "notes_on_the_results": {"known_limit": "Where our DFT code holds a lanthanide's 4f shell in the core, it uses pslibrary's PAW files with an added f projector. That projector was set by agreement with VASP, so a repeat in VASP isn't wholly independent. "}, "run_times": ["melt and quench of 2 cells with the learned potential PET-MAD, 64 runs (162 atoms): 2,986 to 5,353 s each on 4 vCPUs (AMD EPYC, Intel Xeon).", "r²SCAN relaxation in our DFT code, 128 runs (162 atoms): 137 to 1,012 s each on 16 vCPUs (AMD EPYC, Intel Xeon).", "HSE06 single point in our DFT code, 4 runs (162 atoms): 480 to 729 s each on 16 vCPUs (AMD EPYC)."]}